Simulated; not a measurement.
{"film": "fluorosilicate glass (SiOF) with 7% F", "guest": "Li", "method": "Plane-wave PAW DFT in our DFT code, at Γ, in fixed periodic cells with one added atom of the guest. Many starts were proposed by a learned potential, and r²SCAN found every structure here, with a cutoff of 330 eV, coarse grids and a held total spin. Energies are single points at those structures, with a free spin and the program's search for lower electronic states, in r²SCAN, r²SCAN+rVV10 and PBEsol at 570 eV, and in HSE06 and DD-PBE0 at 510 eV. (The cutoffs are smooth, and the program's warnings quote their upper ends, 10% higher.) Another method may prefer another site, spin or path than r²SCAN's. DD-PBE0 is PBE0 with 1/ε∞ of exact exchange, here 0.48. A full shell with a wide gap was tested for a magnetic state only in r²SCAN. There is no spin–orbit coupling, and no thermal or zero-point term. A cell's highest filled and lowest empty Kohn–Sham levels are given where they lie at the guest, shifted for its images, which can put them outside the gap.", "cells": "The film is modelled by 5 periodic cells, with no surface, which were chosen from 12 for a low energy and a wide gap. Each was built from chosen groups, with no dangling bond, by Wooten, Winer and Weaire's bond switching on our own rough springs, at a chosen 2.1 g/cm³, so its chemistry is assumed, and a deposited film has more defects. The learned potential PET-MAD-S 1.6 then relaxed each, with or without a brief anneal, and kept whichever of 50 or more local disturbances lowered it, and r²SCAN+rVV10 relaxed it to zero stress. This record uses 3 of them.", "check_against_measurements": "We found no measured energy of solution or charge level to check these against. Ten ions' bonds in silica, two silicate glasses and As₂Se₃ were a mean of 3.7% from those in X-ray absorption, and mostly too long, which missed our mark of 3%. The measured ions have compensating charges nearby, which these lack, and six are in a glass of another composition.", "known_errors": "Cells scatter by a median 0.14 eV, and in 10 trials another seed's first search moved the stablest energy by a mean of 0.15 eV (each about 6% of a typical one), and at worst by 0.65 eV. In cells four times as large, 9 energies at charge +1 moved by a mean of 0.02 eV (about 1%), 16 at +2 by 0.10 eV (2%), and 10 at higher charges by 0.25 eV (5%), and at worst by 0.53 eV. About a tenth of charged sites have a potential that is centred away from the guest, and can be further off. VASP's r²SCAN, at the same structures, differed from 21 energies of solution by a mean of 0.04 eV (1.5%). A search twice as hard found a site over 0.1 eV lower for 16 of 81 charges, and ended that much higher for 3. Real films have rarer and deeper sites, and other defects, than a few small cells do, and their density may differ.", "film_alone": {"atoms_in_a_cell": {"Si": 36, "F": 8, "O": 68}, "density_g_per_cm3": 2.2, "r²SCAN_permittivity_at_Γ_as_a_median_of_three_cells": {"static": 3.58, "optical": 2.07}, "gap_at_Γ_eV": {"r²SCAN": 6.57, "r²SCAN+rVV10": 6.45, "PBEsol": 5.86, "HSE06": 7.68, "DD-PBE0": 10.86}}, "definitions": "An energy of solution is that of moving one atom from its own crystal (bcc Li, relaxed in each semilocal method on a dense mesh), or from the vacuum, to the lowest site found in a cell. Any electrons go to or from the middle of that method's gap. A real contact sets another Fermi level, and each eV higher adds the charge × 1 eV, so a negative energy needn't mean that the metal dissolves. A charge is the whole cell's, and needn't be the guest's oxidation state. Its images are corrected by Kumagai and Oba's scheme. Charges from 0 to +1 were tried. A learned potential relaxed over 100 starts in a cell, in its voids and its bonds, and at each charge r²SCAN relaxed the lowest few and some others. The guest replaces no atom, so a slow reaction with the film could end lower. A charge has values only if r²SCAN leaves no loose electron, hole or spin in the film in at least half of the cells, though the film's own bonds may take up or give a pair of electrons. A level under 0 or over the gap lies in a band. Two of the film's atoms count as bonded up to 0.33 Å over their covalent radii's sum, unless both are Si, Ge, B or P and they share two or more N, O or C neighbours. A bond is listed as broken or made only if their distance also changes by over 0.5 Å, and a metal's contacts with metals, Si or Ge aren't listed.", "stablest_charge_at_mid-gap": {"r²SCAN": "+1", "r²SCAN+rVV10": "+1", "PBEsol": "+1", "HSE06": "+1", "DD-PBE0": "+1"}, "its_mean_energy_of_solution_eV": {"from_its_crystal": {"r²SCAN": -1.92, "r²SCAN+rVV10": -2.01, "PBEsol": -1.81}, "from_the_free_atom": {"r²SCAN": -3.5, "r²SCAN+rVV10": -3.64, "PBEsol": -3.49, "HSE06": -3.72, "DD-PBE0": -4.12}}, "references'_moments_μB": {"the_free_atom": 1.0}, "methods_agree_on": {"the_sign_from_its_crystal": true, "the_sign_from_the_free_atom": true}, "by_charge": {"+1": {"mean_from_its_crystal_eV": {"r²SCAN": -1.92, "r²SCAN+rVV10": -2.01, "PBEsol": -1.81}, "mean_from_the_free_atom_eV": {"r²SCAN": -3.5, "r²SCAN+rVV10": -3.64, "PBEsol": -3.49, "HSE06": -3.72, "DD-PBE0": -4.12}, "r²SCAN_lowest_sites": {"cell 1": {"from_its_crystal_eV": -2.01, "charge_correction_in_that_eV": 0.44, "film's_bonds_changed": "none", "neighbours_Å": "F 1.94, O 2.03, O 2.03, O 2.15", "guest's_Bader_charge_e": 0.93, "cell's_moment_μB": 0, "atoms_within_3.6_Å_of_the_guest_xyz": "F 1.03 0.41 1.59; O -1.04 -1.55 0.79; O -1.44 1.23 -0.72; O 1.00 -1.79 -0.64; Si -0.13 -2.73 0.10; O -1.57 -0.67 -2.49; Si -2.01 0.87 -2.22; Si -2.03 2.41 0.30; Si -2.04 -1.54 2.09; O -0.75 3.18 0.84; Si 2.63 -1.96 -0.86; F -1.30 -0.69 3.19; Si 1.75 0.90 2.95; O -2.78 1.67 1.51"}, "cell 2": {"from_its_crystal_eV": -1.92, "charge_correction_in_that_eV": 0.45, "film's_bonds_changed": "none", "neighbours_Å": "O 1.96, F 1.96, O 2.02", "guest's_Bader_charge_e": 0.93, "cell's_moment_μB": 0, "atoms_within_3.6_Å_of_the_guest_xyz": "O -1.36 -1.16 0.79; F 1.05 -0.91 -1.37; O 1.56 0.89 0.92; O -2.58 0.52 -0.64; F -0.27 0.72 2.61; Si -2.88 -0.70 0.37; Si 1.30 0.96 2.55; Si -0.93 -2.45 1.72; O 0.52 -2.12 2.30; Si 2.97 1.14 0.09; Si 1.29 -1.00 -2.97; O 2.60 1.69 -1.37"}, "cell 3": {"from_its_crystal_eV": -1.84, "charge_correction_in_that_eV": 0.46, "film's_bonds_changed": "none", "neighbours_Å": "F 1.93, F 1.94, O 2.10, O 2.10", "guest's_Bader_charge_e": 0.93, "cell's_moment_μB": 0, "atoms_within_3.6_Å_of_the_guest_xyz": "F -0.69 1.25 -1.30; F -0.40 0.65 1.78; O 1.11 -1.13 -1.39; O -1.12 -1.72 -0.44; Si -0.12 -2.20 -1.64; O 2.14 2.06 0.84; O -2.95 -0.49 0.91; Si -2.68 -1.85 0.08; O 3.03 0.61 -1.11; Si 2.70 -0.84 -1.71; Si -2.02 2.07 -1.66; Si -0.29 1.39 3.22"}}}}, "charges_with_no_value": {"0": "In r²SCAN an electron lies in the film, away from the guest, in most or all of the cells."}, "run_times": ["the guest's starting places, by geometry alone, 3 runs: 14 to 16 s each on 4 vCPUs (AMD EPYC).", "relaxations with a learned potential, and not DFT, 12 runs (113 atoms): 5 to 30 s each on one shared H100.", "relaxations at each charge, in r²SCAN at the searches' cutoff, in our DFT code, 3 runs (113 atoms): 439 to 664 s each on 8 vCPUs (AMD EPYC).", "single points in r²SCAN, then r²SCAN+rVV10, then PBEsol, with the search for lower states, in our DFT code, 6 runs (112 to 113 atoms): 63 to 205 s each on 8 vCPUs (AMD EPYC, Intel Xeon).", "single points in HSE06, then DD-PBE0, with the search for lower states, in our DFT code, 6 runs (112 to 113 atoms): 13 to 20 s each on one H200.", "relaxations of the film with the guest taken out, in r²SCAN at the searches' cutoff, in our DFT code, 3 runs (112 atoms): 60 to 77 s each on 4 vCPUs (AMD EPYC).", "the free atom in r²SCAN, in our DFT code (1 atoms): 29 s on 8 vCPUs (AMD EPYC).", "the free atom in r²SCAN+rVV10, in our DFT code (1 atoms): 35 s on 8 vCPUs (AMD EPYC).", "the free atom in PBEsol, in our DFT code (1 atoms): 17 s on 8 vCPUs (AMD EPYC).", "the free atom in HSE06, in our DFT code (1 atoms): 22 s on 8 vCPUs (AMD EPYC).", "the free atom in DD-PBE0, in our DFT code (1 atoms): 27 s on 8 vCPUs (AMD EPYC).", "the guest's own crystal, relaxed in r²SCAN, in our DFT code (1 atoms): 8 s on 8 vCPUs (AMD EPYC).", "the guest's own crystal, relaxed in r²SCAN+rVV10, in our DFT code (1 atoms): 10 s on 8 vCPUs (AMD EPYC).", "the guest's own crystal, relaxed in PBEsol, in our DFT code (1 atoms): 7 s on 8 vCPUs (AMD EPYC)."]}